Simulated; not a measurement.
{"formula": "NdYbS3", "space_group": "Cmcm", "property": "plasma frequency and Fermi velocity", "method": {"name": "r²SCAN", "program": "Our DFT code and BoltzTraP2 26.3.1", "known_error": "In our tests on 28 metals, its plasma frequencies missed the measured ones by 13% in the median and were mostly too high, most of all in the magnets Fe and FeSn, at 1.7 and 2.6 times the measured."}, "notes": ["BoltzTraP2 interpolated the bands from 366 irreducible k-points. The sums over the Fermi surface are at 300 K, without spin–orbit coupling. The plasma frequency is Drude's, unscreened. All electrons are taken to have one mean free path λ, which isn't calculated. Correlations that make electrons heavier are left out.", "These are the figures of the magnetic order that is given, and can change much with that order.", "The remaining notes are on the crystal's structure and ground state.", "Nd is calculated as trivalent, with its 4f electrons held in the core, so their moment and levels are left out. Its PAW file is pslibrary's, regenerated with an added f projector that was set by agreement with VASP.", "r²SCAN binds trivalent Yb too weakly, by about 0.6 eV for each Yb atom beyond its usual error, and divalent YbCl₂ by 0.4, in our tests against measurement. It also puts Yb's filled 4f levels too high, which narrows the gap of a compound of divalent Yb or closes it.", "The ground state's values with spin–orbit coupling are our DFT code's without it, plus the changes that VASP finds in r²SCAN, since our DFT code can't add it with our PAW files that hold 4f electrons in the core.", "r²SCAN can give a metal moments that are too large, or that the real one lacks, and can choose the wrong order."], "caution": "Some of these results are doubtful; see the notes after them.", "values": {"plasma_frequency_eV": 0.28, "rms_fermi_velocity_1e5_m_per_s": 0.96, "resistivity_times_mean_free_path_1e-16_ohm_m2": 763, "lowest_plasma_frequency_eV": 0.25, "highest_plasma_frequency_eV": 0.32, "resistivity_times_mean_free_path_along_best_axis_1e-16_ohm_m2": 643, "resistivity_times_mean_free_path_along_worst_axis_1e-16_ohm_m2": 937}, "structure": {"cell": {"a": 3.894, "b": 12.595, "c": 9.509}, "sites": [["Nd", "4c", 0, 0.2526, 0.25], ["Yb", "4a", 0, 0, 0], ["S", "4c", 0, 0.9128, 0.25], ["S", "8f", 0, 0.3569, 0.5654]], "relaxed_in": "r²SCAN", "starting_structure": "a calculated one from the Materials Project"}, "ground_state": {"method": "r²SCAN", "program": "our DFT code", "energy_above_hull_meV_per_atom": 19, "magnetic_order_without_the_4f_moments_of_Nd": "antiferromagnetic"}, "notes_on_the_results": {"notes": ["The plasma frequency is 0.32 eV along a, 0.26 along b and 0.25 along c, with a root mean square of 0.28. On their own k-mesh, these sums have 0.074 states per eV and atom at the Fermi level.", "The resistivity times λ is 643 × 10⁻¹⁶ Ω m² along a, 766 along b and 937 along c, with a harmonic mean of 763.", "In this method it has few carriers, whose number rests on a slight overlap of the bands, so these figures are only rough.", "The remaining notes are on the crystal's structure and ground state.", "Two compounds that might be among its lowest competing phases, NdYb₃S₆ (from the Materials Project, space group P2_1/m, with 20 atoms in its primitive cell) and Nd₄Yb₁₁S₂₂ (structure by analogy, space group C2/m, with 37 atoms in its primitive cell), went uncalculated, so the energy above the hull may be too low.", "One structure of this formula that might lie lower, NdYbS₃ (structure by analogy, space group P2_1/m, with 40 atoms in its primitive cell), went uncalculated, so the energy above the hull may be too low.", "With an open 4f shell on Yb, the crystal may really have a gap: in our tests r²SCAN left none in NaYbS₂, to which HSE06 gave 2.2 eV.", "Spin–orbit coupling takes the ground state's density of states at the Fermi level from 0.16 to 0.24 per eV per atom."]}, "run_times": {"this_property": ["Our DFT code, r²SCAN single point with band energies, with its SCF unconverged, 6 runs (20 atoms, 320 k-points, spin-polarised): from 19 min (bands at 53 k-points) to 24 min (bands at 320 k-points) on 16 vCPUs (AMD EPYC), summing to 2.2 h.", "Our DFT code, r²SCAN single point with band energies, 6 runs (20 atoms, 320 k-points, spin-polarised): from 11 min (bands at 138 k-points) to 13 min (bands at 183 k-points) on 32 vCPUs (AMD EPYC), summing to 74 min.", "BoltzTraP2, band interpolation and Boltzmann transport, 3 runs (20 atoms, 16 bands): from 4 s (53 irreducible k-points) to 4 s (366 irreducible k-points) on 4 vCPUs (AMD EPYC), summing to 12 s.", "Together these used 74 vCPU-hours."]}}